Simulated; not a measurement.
{"formula": "TlBr", "space_group": "Pm-3m", "property": "an insulator's quasiparticle gap, as photoemission measures it", "method": {"name": "G₀W₀, starting from the crystal as relaxed in r²SCAN+rVV10", "program": "dft", "settings": {"start": "HSE06"}, "as_run": ["G₀W₀ from HSE06, by the DFT code, on the structure that r²SCAN+rVV10 relaxed in the DFT code, with the screening's full dependence on frequency and without spin–orbit coupling or phonons."], "by_quantity": ["band gap, least direct gap: G₀W₀ from HSE06"], "in_general": "One step of many-body perturbation theory corrects a starting functional's band edges for screened exchange and correlation. Excitons, phonons and spin–orbit coupling, which usually lower absorption edges, are left out. Started from r²SCAN it averaged 0.1 eV above 24 simple solids' measured gaps, and started from HSE06 0.3, scattering by 0.2. From r²SCAN, shallow filled d levels left gaps too narrow, by 1.4 eV in CuCl and 0.5 in ZnO, probably partly because our basis is incomplete. The DFT code calculates the quasiparticle levels. Our own scripts extrapolate them in plane waves and k-points, interpolate the corrections onto the crystal's denser bands, and for heavy atoms may estimate spin–orbit coupling from its effect in r²SCAN."}, "notes": ["G₀W₀ from HSE06, by the DFT code, on the structure that r²SCAN+rVV10 relaxed in the DFT code, with the screening's full dependence on frequency and without spin–orbit coupling or phonons."], "structure": {"cell": {"a": 3.946}, "sites": [["Tl", "1a", 0, 0, 0], ["Br", "1b", 0.5, 0.5, 0.5]], "relaxed_in": "r²SCAN+rVV10", "starting_structure": "a measured one from the Crystallography Open Database"}, "values": {"band_gap_by_G₀W₀_from_HSE06_in_eV": 3.39, "least_direct_gap_by_G₀W₀_from_HSE06_in_eV": 3.39, "excess_of_the_least_direct_gap_over_the_band_gap_by_G₀W₀_from_HSE06_in_eV": 0}, "notes_on_the_results": {"notes": ["Band gap by G₀W₀: 3.39 eV, direct, at X.", "In HSE06, G₀W₀'s two edge states lie 2.46 eV apart. With bare exact exchange in place of HSE06's exchange and correlation they would lie 7.4 eV apart, so screening takes back 4.0 eV. The quasiparticles' weights Z are 0.80 at the top and 0.83 at the bottom.", "Convergence: 256 k-points, with the screening and the empty bands cut off at 100 eV, give an unconverged 3.10 eV. Extrapolating the mesh, from 128 and 256 points, changes that by 0.00 eV. Extrapolating the basis, by runs with harder PAW files and cutoffs of up to 600 eV on a coarser mesh, from r²SCAN, changes it by +0.29 eV. The numerical error is about ±0.06 eV, mostly from the basis.", "Spin–orbit coupling narrows r²SCAN's gap by 0.76 eV."], "on_the_method": {"caveats": ["The numerical error is about ±0.06 eV, mostly from the basis."], "uncertainty_of_the_calculation": {"band gap": "0.06 eV"}}}, "run_times": {"this_calculation": ["G₀W₀@HSE06 quasiparticle energies with their ground state, 3 runs (2 atoms, 150 bands, 100 eV screening cutoff): from 15 s (32 k-points) to 2.3 min (256 k-points) on 4 vCPUs (Intel Xeon), summing to 3.4 min.", "G₀W₀@r²SCAN quasiparticle energies with their ground state, 3 runs (2 atoms, 2×2×2 k-mesh): from 3 s (150 bands, 100 eV screening cutoff) to 2.4 min (1,135 bands, 400 eV screening cutoff) on 4 vCPUs (Intel Xeon), summing to 2.9 min.", "G₀W₀@r²SCAN quasiparticle energies with their ground state (2 atoms, 2×2×2 k-mesh, 2,070 bands, 600 eV screening cutoff): 5.3 min on 16 vCPUs (Intel Xeon).", "r²SCAN+rVV10 single point with band energies (2 atoms, 128 k-points, bands at 17 k-points): 2 s on 4 vCPUs (Intel Xeon).", "r²SCAN single point, 2 runs (2 atoms): 1 s (128 k-points) and 1 s (686 k-points) on 4 vCPUs (Intel Xeon).", "r²SCAN single point with band energies, 2 runs (2 atoms, 128 k-points): 1 s (bands at 45 k-points) and 1 s (bands at 6 k-points) on 4 vCPUs (Intel Xeon).", "r²SCAN+SOC single point with band energies (2 atoms, 128 k-points, with a search for the band edges over many further k-points): 7 s on 4 vCPUs (Intel Xeon).", "Together these used 1.8 vCPU-hours."]}}